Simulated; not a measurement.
{"formula": "Sr12MgAu5", "space_group": "Immm", "property": "orbital make-up of the electronic states", "method": {"name": "r²SCAN, with Löwdin's projections of the states", "program": "our DFT code", "known_error": "In our tests on 61 crystals, our DFT code and VASP agreed within 0.05 eV on a centre and 1 point on a share nine times in ten, but another choice of orbitals often changes a share by 10 to 60% of itself, and typically moves a centre by 0.1 eV, or by 0.3 for an early metal's d and 0.7 for a metal's p."}, "notes": ["Our DFT code projects the states on free atoms' orbitals, made orthogonal by Löwdin's method, and our own script averages over energy, so counts and shares are approximate.", "The values leave out spin–orbit coupling.", "The remaining notes are on the crystal's structure and ground state.", "r²SCAN can give a metal moments that are too large, or that the real one lacks, and can choose the wrong order."], "caution": "Some of these results are doubtful; see the notes after them.", "structure": {"cell": {"a": 10.397, "b": 11.111, "c": 11.772}, "sites": [["Sr", "8l", 0, 0.1837, 0.2756], ["Sr", "8m", 0.3154, 0, 0.1635], ["Sr", "8n", 0.2133, 0.3262, 0], ["Mg", "2a", 0, 0, 0], ["Au", "2c", 0.5, 0.5, 0], ["Au", "4h", 0, 0.3376, 0.5], ["Au", "4j", 0.5, 0, 0.3745]], "relaxed_in": "r²SCAN", "starting_structure": "a calculated one from the Alexandria database"}, "values": {"filled_shells": null, "shares_at_the_fermi_level_percent": null}, "ground_state": {"method": "r²SCAN", "program": "our DFT code", "energy_above_hull_meV_per_atom": 44, "magnetic_order": "ferromagnetic", "kind_of_order_is_decided_in_this_method": false}, "notes_on_the_results": {"notes": ["A run for this analysis departs from the ground state's: a moment differs by 0.56 μB. So one of the two isn't converged, or they are in different states. For that reason its figures, which follow, don't count as the crystal's values. Filled states per atom, of the shells that this analysis covers, with their centre, and in brackets their mean energies around the 10% and the 90% mark: Au 5d, 9.9 electrons at −4.68 eV (−5.10 to −4.24). Energies are from the Fermi level, and states are counted down to −12 eV. A shell may have gaps between its marks, and a little weight in a distant band can pull either one far out.", "A run for this analysis departs from the ground state's: a moment differs by 0.56 μB. So one of the two isn't converged, or they are in different states. For that reason its figures, which follow, don't count as the crystal's values. States at the Fermi level, per eV and per atom of each element: Sr 4d 0.866 and Au 5d 0.033. So the states there are 70% Sr 4d, 1% Au 5d and 29% in other orbitals. The d shell of Sr is wide enough to take in part of its neighbours' states, so its share can be too high. All the states, of both spins, per eV and atom: 0.822 at the Fermi level. Below it they average 0.711 over 0.3 eV and 0.510 over 1.5 eV, and above it 1.032 and 0.935. Within 1.5 eV of the Fermi level, and averaged over about 0.1 eV, that density is highest (1.15) at +0.55 eV, and stays above half of that from −0.42 to +1.08 eV. It is lowest (0.28) at −1.30 eV.", "The remaining notes are on the crystal's structure and ground state.", "The magnetic order is undecided, since no order with opposed spins was tried."]}, "run_times": {"this_property": ["Our DFT code, r²SCAN single point with density of states, 6 runs (18 atoms, 9×9×9 k-mesh for the density of states, spin-polarised): from 4.4 min (5×5×5 k-mesh) to 15 min (7×7×7 k-mesh) on 16 vCPUs, summing to 53 min.", "Of these, the runs added for the analysis of the shells (methods run: r²SCAN) used 7.1 vCPU-hours.", "Of these, the runs added for the analysis of the Fermi level (methods run: r²SCAN) used 7.1 vCPU-hours.", "A calculation may also rest on runs that weren't added for it."]}}